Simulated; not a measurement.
{"formula": "BaMn6O12", "space_group": "C2/m", "property": "refractive index and optical absorption", "method": {"name": "r²SCAN+U by independent particles, moved to HSE06's gap, without excitons, local fields, phonons or spin–orbit coupling", "program": "dft", "known_error": "We have no test on magnets, and in our tests on 54 other crystals with direct gaps over 1.2 eV, it missed the refractive index measured below the gap by 3% on average."}, "notes": ["The onsets share the error of HSE06's gap. In our tests on 44 magnetic insulators of 3d metals, HSE06 missed the measured gap, mostly an edge of absorption, by 0.7 eV on average, and was usually too wide.", "The remaining notes are on the crystal's structure and ground state.", "In our tests on oxides, the gap in r²SCAN with a U missed measured ones by 0.5 eV on average, and was about as often too wide as too narrow.", "r²SCAN+U can choose the wrong magnetic order, or give one to a crystal that really has none."], "caution": "Some of these results are doubtful; see the notes after them.", "structure": {"cell": {"a": 13.861, "b": 8.612, "c": 9.688, "beta": 132.92}, "sites": [["Ba", "4g", 0, 0.2198, 0], ["Mn", "4i", 0.157, 0, 0.8126], ["Mn", "4i", 0.3529, 0, 0.5163], ["Mn", "8j", 0.1447, 0.1649, 0.4717], ["Mn", "8j", 0.1676, 0.336, 0.8193], ["O", "4i", 0.1425, 0, 0.5921], ["O", "4i", 0.1399, 0, 0.3346], ["O", "4i", 0.206, 0, 0.0759], ["O", "4i", 0.4468, 0, 0.2715], ["O", "8j", 0.0416, 0.1756, 0.7287], ["O", "8j", 0.1529, 0.326, 0.6124], ["O", "8j", 0.1654, 0.3369, 0.3623], ["O", "8j", 0.2096, 0.3359, 0.0563]], "relaxed_in": "r²SCAN+U (U = 1.7 eV on Mn)", "starting_structure": "a calculated one from the Materials Project"}, "values": {"refractive_index_at_long_wavelengths": 2.48, "electronic_permittivity": 6.16, "refractive_index_at_589_nm": 3.01, "refractive_index_at_589_nm_by_polarisation": {"at 56° from a": 2.81, "at 13° from c": 3.01, "along b": 3.2}, "birefringence_at_long_wavelengths": 0.187, "birefringence_at_589_nm": 0.388, "abbe_number": null, "onset_of_direct_absorption_at_1_per_μm_eV": 2.07, "onset_above_band_gap_eV": 0.06, "onset_of_direct_absorption_at_10_per_μm_eV": 2.37, "direct_absorption_at_589_nm_per_μm": 2.9, "efficiency_of_an_ideal_solar_cell_0.5_μm_thick_by_direct_absorption_percent": 20.5}, "ground_state": {"method": "r²SCAN+U", "program": "dft", "energy_above_hull_meV_per_atom": 0, "magnetic_order": "antiferromagnetic"}, "notes_on_the_results": {"notes": ["Every transition is moved up by 1.16 eV, which makes the least direct gap 2.07 eV, as in HSE06. The band gap in HSE06 is 2.02 eV, and without phonons nothing is absorbed between the two. The calculated cell, of 76 atoms, is nearly 6 copies of a smaller one, whose bands it folds together, so the least direct gap here may be an indirect gap of that smaller cell.", "The transition across r²SCAN+U's least direct gap is forbidden or nearly so: its Kane energy 2|p|²/m is under 0.01 eV. The first transition at that point whose mean Kane energy is 1 eV or more lies 2.55 eV higher.", "The polarisations' onsets lie close together: their spread, from where one reaches 1 per μm to where all do, is 0.04 eV.", "Up to 9 eV, the mean ε₂, smoothed by 0.1 eV, has peaks of 3.8 at 2.8 eV and 7.9 at 5.1 eV.", "Light of 589 nm lies above the direct gap, so the index there is the real part of a complex one, which we haven't tested and which can change fast with the wavelength. The mean index doesn't rise from 656 nm to 486, where it is 2.74 and 2.68, so it has no Abbe number.", "Sunlight (AM1.5G) offers 14.2 mA/cm² above the band gap of 2.02 eV, of which a film 500 nm thick on a mirror, with no reflection at its front, absorbs 13.0. With only the radiative loss of a perfect absorber with that gap, a film's efficiency would be 20.5%. That is as uncertain as the absorption near the edge.", "The shift exceeds the gap that it corrects, so the strength of the absorption near the edge is uncertain. Where that absorption is strong, the index is uncertain too, even at long wavelengths. In a magnet one shift for all transitions is crude, and those within an ion's own shell, which colour many such crystals, are missing. Its magnetic order, with its orbitals, has less symmetry than the given structure, and so adds to any difference between polarisations. Domains, or warmth, would average that part out.", "The remaining notes are on the crystal's structure and ground state.", "In its magnetic order, a distortion shifts atoms by up to 0.02 Å, which is averaged out in the structure that is given."]}, "run_times": {"this_property": ["HSE06 single point with band energies (76 atoms, 4 k-points, bands at 6 k-points, spin-polarised): 2.4 min on 32 vCPUs (AMD EPYC).", "r²SCAN+U single point with independent-particle optics (76 atoms, 48 k-points, 24-point k-mesh for the optics, 680 bands, k·p interpolation between the k-points, spin-polarised): 8.6 min on 16 vCPUs (AMD EPYC).", "r²SCAN+U single point with independent-particle optics (76 atoms, 48 k-points, 1 k-point for the optics, 232 empty bands, spin-polarised): 7.7 min on 16 vCPUs (AMD EPYC).", "Together these used 5.6 vCPU-hours."]}}